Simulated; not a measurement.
{"material": "amorphous SiO₂/largely crystalline HfO₂ with an oxide layer of 50% Ge and 50% Ti", "family": "dipole layers between amorphous silica and largely crystalline hafnia", "design": {"dopant": "Ge", "codopant": "Ti", "share": 50}, "added_cations_1e14_per_cm2": {"Ge": 3.63, "Ti": 3.63}, "method": "Learned potentials made this structure. NEP89 quenched the two films, and PET-MAD relaxed them, and then, with every mass set to 25 u, melted the middle of the stack at 5000 K, held it at 3200 K for 4.5 ps, cooled it to 1400 K in 9 ps and then to 100 K, and relaxed it. r²SCAN at 500 eV (PAW, Γ point, dipole correction) then relaxed it for up to 12 steps, towards 0.12 eV/Å. Atoms tagged 0 stayed where the potentials put them, and those tagged 2 moved as one body. The undoped stacks' and crystalline oxides' values were calculated beforehand in the DFT code, with the same PAW files. A threshold shift is the vacuum step of a blank, which is the same stack with a layer of HfO₂, less this stack's.", "check_against_measurements": "This method missed its check: for six elements, differences between mean shifts were 0.32 V off, where 0.25 was allowed and predicting no change gives 0.44. That supports a large change's direction, and not its size. The other quantities are unchecked. No measured shift was compared for Ge. Measured with Ti alone, in other stacks: about +0.25 V for 1 nm of its oxide (Maeng et al., Applied Physics Letters 96, 082905, 2010).", "limits": "There is no silicon channel, gate metal or fixed charge, and the layer was put at the interface by hand. The potentials have no explicit long-range electrostatics. PET-MAD's energies favour large dipoles more than r²SCAN's do, so it probably exaggerates differences between layers. The slab's free faces can set its gap. The melt's height is fixed by an assumed volume for each oxide, which the added thickness mostly repeats.", "note": "This is one small glass. Its step scatters from glass to glass by 0.6 to 1.2 V, depending on the layer, so only the mean of many is a prediction. A state's shares are as the DFT code divides it among the atoms, and another division would give other shares.", "zero_of_the_shifts": "The blank only adds HfO₂ to HfO₂, which should shift nothing, yet its vacuum step lies 0.26 ± 0.05 V from that of the stack with no layer, for an unknown cause. So the zero of these shifts is unsure by about that much, and those from the blank were mostly more negative than the measured ones. This layer's mean shift is negative from the blank and positive from the stack with no layer, so the calculation doesn't show which way it moves a threshold.", "threshold_shift_of_all_cells_V": {"mean": -0.12, "standard_error": 0.07, "cells": 124, "mean_from_the_stack_with_no_layer": 0.134}, "r2SCAN": {"vacuum_step_hafnia_less_silica_eV": -1.048, "slab_gap_eV": 3.689, "highest_filled_state_shares": {"O": 0.96, "Si": 0.0, "Hf": 0.03, "Ge": 0.0, "Ti": 0.0}, "lowest_empty_state_shares": {"O": 0.21, "Si": 0.0, "Hf": 0.03, "Ge": 0.01, "Ti": 0.74}, "threshold_shift_V": -0.806, "largest_force_left_eV_per_angstrom": 0.073, "dopants": {"Ge": {"effective_coordination_number": 3.96, "oxygen_bond_angstrom": 1.744, "share_of_its_oxygens_on_Si": 0.47, "share_of_its_oxygens_on_Hf": 0.33}, "Ti": {"effective_coordination_number": 3.96, "oxygen_bond_angstrom": 1.853, "share_of_its_oxygens_on_Si": 0.25, "share_of_its_oxygens_on_Hf": 0.56}}, "Si_O_Si_bridges": 40, "oxygens_on_one_Si": 16, "O_O_bonds": 0}, "structure_from_the_learned_potentials": {"cell_angstrom": [10.5, 10.5, 29.0], "elements": "O O O O O O O O O O Si O O Si O Si O Si Si Si O O Si O Si Si O O O O O O O O O Si Si Si Si O O O O Si Si Si Si O O O O O O Si O Si Si Si O Si Si O O O Si O O O O O O O Hf O O Hf O O O Hf Hf O Hf O Hf Hf Hf Hf O Hf O O Hf O O O Hf Hf Hf O O O O O O O O O O O O Hf Hf O Hf Hf O O O Hf O O Hf O O O O O Hf O O O O O O Hf O O Hf O O O O Hf Ge Ge Ti O O O Ti O O O O O O O Ge O O O O O Ge Ti Ti O", "tags": "000000101001100110010111001110000001011111110011010100101011101010111111111211222211112211212122112222211112221211221211111121212122122122112222111111111111111111111111", "positions_angstrom": [[5.554, 1.892, 6.2], [6.562, 4.452, 5.691], [10.26, 9.547, 7.637], [0.335, 1.472, 8.756], [4.855, 10.169, 7.564], [3.696, 0.195, 5.223], [2.651, 1.912, 14.539], [0.95, 10.071, 5.31], [3.612, 6.689, 10.811], [6.982, 8.707, 7.665], [5.445, 3.518, 6.494], [10.1, 9.035, 14.498], [5.041, 2.622, 13.443], [2.313, 3.588, 6.127], [0.058, 5.784, 7.902], [5.18, 3.798, 12.341], [1.496, 5.874, 12.36], [0.138, 5.9, 6.288], [1.889, 1.726, 8.359], [4.677, 6.157, 14.268], [4.656, 7.613, 8.469], [3.005, 5.695, 8.48], [4.292, 6.328, 9.358], [8.075, 4.082, 9.76], [2.177, 0.62, 5.683], [10.296, 10.442, 8.965], [6.714, 3.758, 11.86], [3.68, 10.328, 11.04], [8.764, 2.144, 11.373], [8.821, 9.131, 5.606], [3.919, 3.954, 6.036], [5.776, 3.847, 8.084], [0.394, 7.495, 5.938], [2.238, 0.575, 7.292], [6.264, 9.827, 5.424], [5.348, 10.144, 11.311], [7.304, 8.705, 6.051], [2.121, 9.92, 11.167], [1.405, 5.579, 8.954], [9.692, 1.83, 18.292], [8.867, 0.042, 9.719], [5.74, 5.61, 9.703], [4.954, 5.23, 12.998], [2.498, 3.222, 10.746], [7.601, 5.665, 6.134], [6.919, 4.729, 8.888], [8.196, 0.643, 11.116], [5.443, 9.766, 12.861], [7.612, 5.646, 7.756], [4.022, 3.612, 11.186], [9.173, 5.46, 5.687], [8.787, 10.166, 12.264], [2.057, 3.175, 7.675], [10.387, 9.056, 6.094], [1.075, 9.88, 9.912], [5.102, 0.3, 6.08], [7.045, 6.5, 16.386], [5.566, 8.991, 8.43], [1.523, 4.283, 9.964], [2.075, 6.928, 11.273], [8.228, 3.666, 11.335], [7.103, 7.134, 5.597], [1.466, 4.234, 16.647], [1.957, 2.213, 5.261], [10.208, 1.642, 15.697], [1.336, 4.87, 5.777], [5.756, 9.238, 10.015], [9.28, 4.639, 12.074], [1.628, 2.886, 12.062], [1.146, 6.845, 9.939], [2.68, 1.914, 9.762], [6.56, 0.772, 11.103], [4.854, 3.191, 18.585], [10.257, 5.732, 14.509], [8.296, 6.554, 20.04], [1.273, 7.207, 22.244], [8.079, 7.703, 16.088], [1.449, 4.559, 19.52], [8.273, 5.841, 23.72], [10.023, 4.542, 23.349], [4.776, 1.958, 22.247], [4.776, 5.838, 23.716], [10.167, 5.786, 19.608], [9.687, 4.277, 18.349], [0.953, 2.927, 18.332], [9.401, 9.145, 16.495], [6.521, 9.791, 23.346], [6.526, 4.545, 23.347], [6.388, 1.794, 18.087], [6.397, 0.436, 19.607], [6.522, 8.318, 21.954], [4.715, 4.572, 20.046], [1.272, 1.956, 22.248], [1.229, 7.05, 20.11], [1.272, 8.647, 23.769], [8.271, 0.589, 23.724], [4.895, 8.589, 18.091], [10.01, 0.384, 19.639], [10.021, 9.792, 23.347], [3.024, 3.068, 21.963], [10.023, 3.068, 21.961], [8.27, 8.648, 23.766], [4.777, 3.398, 23.774], [3.427, 10.261, 17.611], [1.102, 1.392, 16.564], [4.836, 7.117, 20.017], [6.774, 4.173, 18.565], [4.77, 0.589, 23.719], [10.023, 8.318, 21.957], [3.023, 8.319, 21.957], [6.994, 2.697, 15.63], [8.273, 7.206, 22.242], [3.071, 5.901, 19.601], [9.596, 9.277, 18.538], [4.772, 7.207, 22.242], [3.024, 4.542, 23.349], [1.155, 1.737, 20.063], [1.274, 5.837, 23.717], [8.04, 5.18, 16.54], [6.41, 5.833, 19.633], [3.784, 4.98, 17.873], [4.282, 7.602, 13.75], [10.08, 5.23, 16.361], [2.941, 7.532, 18.252], [8.274, 3.399, 23.774], [1.419, 9.775, 19.51], [10.02, 5.789, 21.762], [8.212, 1.195, 20.203], [8.273, 1.956, 22.249], [2.96, 2.306, 18.351], [1.272, 3.396, 23.777], [3.016, 0.54, 21.762], [5.152, 8.643, 16.082], [3.023, 5.791, 21.763], [10.019, 0.54, 21.764], [3.032, 0.547, 19.521], [4.773, 8.646, 23.77], [6.52, 0.54, 21.763], [7.966, 2.995, 17.377], [4.776, 1.804, 20.115], [1.27, 0.588, 23.721], [6.525, 5.79, 21.759], [6.526, 3.069, 21.96], [3.022, 9.794, 23.347], [1.482, 1.715, 13.315], [10.273, 5.888, 12.788], [10.199, 9.154, 12.819], [3.337, 5.581, 15.022], [10.43, 1.644, 14.089], [6.207, 6.78, 17.782], [1.232, 8.31, 18.331], [0.026, 6.698, 17.772], [5.986, 6.094, 15.227], [4.403, 3.202, 16.292], [2.799, 9.704, 14.839], [1.906, 8.442, 11.866], [9.736, 7.466, 12.266], [0.909, 8.96, 16.733], [5.416, 2.265, 15.103], [6.677, 9.446, 18.398], [9.653, 3.151, 16.047], [4.602, 9.804, 19.794], [9.058, 0.565, 16.079], [4.786, 0.674, 15.417], [3.164, 4.495, 16.319], [2.864, 0.547, 15.957], [4.593, 9.246, 14.495], [1.285, 0.195, 12.366]]}, "structure_after_r2SCAN": {"cell_angstrom": [10.5, 10.5, 29.0], "elements": "O O O O O O O O O O Si O O Si O Si O Si Si Si O O Si O Si Si O O O O O O O O O Si Si Si Si O O O O Si Si Si Si O O O O O O Si O Si Si Si O Si Si O O O Si O O O O O O O Hf O O Hf O O O Hf Hf O Hf O Hf Hf Hf Hf O Hf O O Hf O O O Hf Hf Hf O O O O O O O O O O O O Hf Hf O Hf Hf O O O Hf O O Hf O O O O O Hf O O O O O O Hf O O Hf O O O O Hf Ge Ge Ti O O O Ti O O O O O O O Ge O O O O O Ge Ti Ti O", "tags": "000000101001100110010111001110000001011111110011010100101011101010111111111211222211112211212122112222211112221211221211111121212122122122112222111111111111111111111111", "positions_angstrom": [[5.554, 1.892, 6.2], [6.562, 4.452, 5.691], [10.26, 9.547, 7.637], [0.335, 1.472, 8.756], [4.855, 10.169, 7.564], [3.696, 0.195, 5.223], [2.472, 1.9, 14.549], [0.95, 10.071, 5.31], [3.589, 6.682, 10.813], [6.982, 8.707, 7.665], [5.445, 3.518, 6.494], [9.94, 8.97, 14.424], [4.904, 2.536, 13.382], [2.313, 3.588, 6.127], [0.058, 5.784, 7.902], [5.1, 3.752, 12.326], [1.453, 5.858, 12.374], [0.138, 5.9, 6.288], [1.889, 1.726, 8.359], [4.449, 6.087, 14.244], [4.656, 7.613, 8.469], [2.991, 5.706, 8.485], [4.283, 6.33, 9.361], [8.045, 4.073, 9.78], [2.177, 0.62, 5.683], [10.296, 10.442, 8.965], [6.648, 3.742, 11.881], [3.632, 10.312, 11.052], [8.695, 2.117, 11.366], [8.821, 9.131, 5.606], [3.919, 3.954, 6.036], [5.776, 3.847, 8.084], [0.394, 7.495, 5.938], [2.238, 0.575, 7.292], [6.264, 9.827, 5.424], [5.297, 10.108, 11.331], [7.304, 8.705, 6.051], [2.076, 9.898, 11.18], [1.394, 5.586, 8.958], [9.402, 1.672, 18.23], [8.841, 0.064, 9.679], [5.734, 5.613, 9.695], [4.805, 5.164, 12.994], [2.455, 3.211, 10.73], [7.601, 5.665, 6.134], [6.919, 4.729, 8.888], [8.142, 0.618, 11.084], [5.352, 9.689, 12.874], [7.612, 5.646, 7.756], [3.981, 3.598, 11.138], [9.173, 5.46, 5.687], [8.726, 10.108, 12.198], [2.057, 3.175, 7.675], [10.387, 9.056, 6.094], [1.045, 9.859, 9.917], [5.102, 0.3, 6.08], [6.804, 6.394, 16.366], [5.566, 8.991, 8.43], [1.49, 4.279, 9.954], [2.053, 6.908, 11.291], [8.166, 3.638, 11.35], [7.103, 7.134, 5.597], [1.209, 4.104, 16.584], [1.957, 2.213, 5.261], [9.96, 1.551, 15.593], [1.336, 4.87, 5.777], [5.723, 9.23, 10.019], [9.232, 4.592, 12.088], [1.571, 2.869, 12.036], [1.13, 6.838, 9.952], [2.667, 1.899, 9.761], [6.504, 0.741, 11.128], [4.566, 3.042, 18.54], [10.12, 5.698, 14.491], [7.98, 6.384, 20.001], [0.939, 7.008, 22.196], [7.832, 7.596, 16.046], [1.142, 4.395, 19.467], [7.939, 5.642, 23.672], [9.69, 4.343, 23.301], [4.442, 1.759, 22.199], [4.442, 5.639, 23.668], [9.851, 5.626, 19.555], [9.4, 4.122, 18.296], [0.661, 2.777, 18.267], [9.159, 9.045, 16.385], [6.188, 9.591, 23.298], [6.192, 4.346, 23.299], [6.108, 1.655, 18.053], [6.084, 0.288, 19.558], [6.188, 8.119, 21.906], [4.403, 4.402, 20.002], [0.938, 1.757, 22.2], [0.909, 6.881, 20.067], [0.938, 8.448, 23.721], [7.937, 0.39, 23.676], [4.595, 8.429, 18.073], [9.699, 0.23, 19.578], [9.687, 9.593, 23.299], [2.69, 2.868, 21.915], [9.69, 2.869, 21.913], [7.936, 8.448, 23.718], [4.443, 3.199, 23.725], [3.141, 10.108, 17.556], [0.831, 1.262, 16.48], [4.515, 6.947, 19.97], [6.483, 4.035, 18.52], [4.436, 0.39, 23.671], [9.69, 8.118, 21.909], [2.689, 8.12, 21.909], [6.768, 2.587, 15.599], [7.939, 7.007, 22.194], [2.754, 5.728, 19.556], [9.291, 9.178, 18.414], [4.438, 7.007, 22.194], [2.69, 4.343, 23.301], [0.847, 1.571, 19.995], [0.94, 5.638, 23.669], [7.786, 5.071, 16.501], [6.098, 5.676, 19.588], [3.486, 4.836, 17.832], [4.043, 7.529, 13.708], [9.819, 5.106, 16.302], [2.639, 7.357, 18.208], [7.94, 3.2, 23.726], [1.11, 9.618, 19.436], [9.687, 5.59, 21.713], [7.899, 1.028, 20.148], [7.94, 1.756, 22.201], [2.672, 2.145, 18.262], [0.939, 3.197, 23.728], [2.682, 0.341, 21.714], [4.888, 8.54, 16.046], [2.689, 5.592, 21.715], [9.685, 0.341, 21.716], [2.722, 0.387, 19.46], [4.439, 8.447, 23.722], [6.186, 0.341, 21.715], [7.7, 2.868, 17.353], [4.451, 1.638, 20.058], [0.936, 0.388, 23.673], [6.191, 5.591, 21.711], [6.192, 2.87, 21.912], [2.688, 9.594, 23.299], [1.344, 1.705, 13.283], [10.219, 5.859, 12.773], [10.133, 9.103, 12.755], [3.112, 5.49, 14.986], [10.263, 1.634, 13.997], [5.941, 6.652, 17.751], [0.943, 8.142, 18.266], [-0.266, 6.542, 17.736], [5.738, 6.026, 15.213], [4.19, 3.117, 16.243], [2.582, 9.662, 14.787], [1.866, 8.423, 11.875], [9.698, 7.417, 12.192], [0.648, 8.777, 16.664], [5.197, 2.172, 15.057], [6.369, 9.282, 18.385], [9.393, 3.037, 16.0], [4.275, 9.636, 19.747], [8.819, 0.456, 15.932], [4.575, 0.586, 15.4], [2.906, 4.371, 16.253], [2.638, 0.48, 15.935], [4.381, 9.166, 14.47], [1.214, 0.171, 12.359]]}, "run_times": ["melt and quench of 2 cells with the learned potential PET-MAD, 64 runs (168 atoms): 2,103 to 5,665 s each on 4 vCPUs (AMD EPYC, Intel Xeon).", "r²SCAN relaxation, 126 runs (168 atoms): 106 to 608 s each on 16 vCPUs (AMD EPYC, Intel Xeon).", "HSE06 single point, 4 runs (168 atoms): 455 to 755 s each on 16 vCPUs (AMD EPYC)."]}